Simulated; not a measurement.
{"formula": "CaI2", "space_group": "P-3m1", "property": "the band gap as a Kohn–Sham gap plus an explicit derivative discontinuity", "method": {"name": "the GLLB-SC potential, starting from the crystal as relaxed in r²SCAN+rVV10", "program": "GPAW 26.7.0", "run_in": "GLLB-SC", "in_general": "Kuisma and colleagues' potential (2010) models exact exchange, and jumps when an electron is added. It runs self-consistently on the ground state's structure, in any antiferromagnetic order, without spin–orbit coupling. Against measured gaps (Tran and Blaha's list, 2017), at measured cells, ours err by 0.35 eV without bias for 29 common s–p semiconductors. They average 0.8 eV too high for 19 wide-gap insulators, and 0.9 too low for four copper(I) compounds. GPAW gives the levels and the discontinuity, and our own scripts find the band edges. Any check in JDFTx uses pseudopotentials from an atomic solver of our own, since it can't read GPAW's files."}, "values": {"band_gap_in_GLLB-SC_in_eV": 5.98, "excess_of_the_least_direct_gap_over_the_band_gap_in_GLLB-SC_in_eV": 0.63}, "structure": {"cell": {"a": 4.468, "c": 6.973}, "sites": [["Ca", "1a", 0, 0, 0], ["I", "2d", "1/3", "2/3", 0.2541]], "relaxed_in": "r²SCAN+rVV10", "starting_structure": "a calculated one from the Materials Project"}, "notes_on_the_results": {"notes": ["Band gap in GLLB-SC, by GPAW, on the structure that r²SCAN+rVV10 gave: 5.98 eV, indirect, from Γ to M. The least direct gap is 6.61 eV, at Γ.", "The Kohn–Sham levels lie 4.18 eV apart, and the derivative discontinuity raises the empty ones by 1.80 eV.", "Band gap in r²SCAN+rVV10 itself, by our DFT code in the ground state: 3.90 eV, indirect, from Γ to M."]}, "run_times": {"this_calculation": ["GPAW, GLLB-SC ground state and band-edge search (3 atoms, 100 k-points): 36 s on 16 vCPUs (AMD EPYC)."]}}